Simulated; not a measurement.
{"formula": "CsK2BiCl6", "space_group": "C2/c", "property": "effective masses", "method": {"name": "r²SCAN+rVV10 without spin–orbit coupling or phonons, as the bare bands' conductivity masses, averaged over each edge's carriers at 300 K", "program": "The DFT code and BoltzTraP2 26.3.1"}, "notes": ["A carrier's mass is the harmonic mean over directions.", "The distance to the next band is the least at one k-point, among the states within 0.1 eV of the edge.", "Spin–orbit coupling on its heavy atoms can change the masses markedly.", "Coordinates of k are in the reciprocal axes of the conventional cell.", "The remaining notes are on the crystal's structure and ground state.", "Without spin–orbit coupling, the gap in r²SCAN+rVV10 of a compound of Pb, Bi or Po can be far wider than the real one, as it is in PbTe and Bi₂Te₃.", "With spin–orbit coupling a gap in r²SCAN+rVV10 is usually too narrow, so it needn't be nearer the real one than the gap without."], "caution": "Some of these results are doubtful; see the notes after them.", "structure": {"cell": {"a": 25.567, "b": 7.695, "c": 12.699, "beta": 99.02}, "sites": [["Cs", "8f", 0.0513, 0.2298, 0.9293], ["K", "8f", 0.1584, 0.1863, 0.6418], ["K", "8f", 0.1609, 0.3203, 0.2988], ["Bi", "4c", 0.25, 0.25, 0], ["Bi", "4e", 0, 0.2829, 0.25], ["Cl", "8f", 0.0596, 0.2631, 0.443], ["Cl", "8f", 0.066, 0.0414, 0.186], ["Cl", "8f", 0.065, 0.4619, 0.6971], ["Cl", "8f", 0.1738, 0.0173, 0.9264], ["Cl", "8f", 0.1707, 0.4687, 0.0261], ["Cl", "8f", 0.2496, 0.3885, 0.8004]], "relaxed_in": "r²SCAN+rVV10", "starting_structure": "a measured one from the Crystallography Open Database"}, "values": {"electron_mass_mₑ": 1.8, "electron_masses_by_direction_mₑ": {"along b": 0.79, "at 2° from c": 3.3, "at 2° from the normal to the bc plane": 9.7}, "electron_density_of_states_mass_mₑ": 2.7, "effective_density_of_conduction_states_at_300_K_per_cm3": 1.1e+20, "conduction_bottom_at": "zone-boundary point k = (1, 0, 0)", "distance_to_the_next_conduction_band_eV": 0.0, "hole_mass_mₑ": 8.0, "hole_masses_by_direction_mₑ": {"normal to the ab plane": 4.2, "along a": 13, "along b": 17}, "hole_density_of_states_mass_mₑ": 8.2, "effective_density_of_valence_states_at_300_K_per_cm3": 5.9e+20, "valence_top_at": "near k = (1, 0.21, 0)", "distance_to_the_next_valence_band_eV": 0.0}, "ground_state": {"method": "r²SCAN+rVV10", "program": "dft", "energy_above_hull_meV_per_atom": 0, "magnetic_order": "none"}, "notes_on_the_results": {"notes": ["The valence band comes within 0.02 eV of its top at the zone-boundary point k = (1, 0, 0) too.", "With spin–orbit coupling the conduction bottom is at Γ, so the electrons' masses may differ from these.", "The remaining notes are on the crystal's structure and ground state.", "The ground state's band edges weren't searched for again with spin–orbit coupling, so its gap with that may be too wide."], "on_the_method": {"known_error": "We have no test on bands as narrow as its holes', whose masses depend strongly on the functional, and whose real carriers often hop as small polarons."}}, "run_times": {"this_property": ["r²SCAN+rVV10 single point with band energies, 6 runs (40 atoms, 9 k-points): from 9 s (bands at 1 k-point) to 2.6 min (bands at 320 k-points) on 16 vCPUs (AMD EPYC), summing to 8.1 min.", "BoltzTraP2, band interpolation and Boltzmann transport (40 atoms, 12 bands, 361 irreducible k-points): 4 s on 4 vCPUs (AMD EPYC).", "Together these used 2.2 vCPU-hours."]}}